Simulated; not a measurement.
{"formula": "K2LiAlP2", "space_group": "Ibam", "property": "point defect", "of": {"defect": "interstitial H"}, "method": {"name": "HSE06 supercell at one k-point, with the atoms held where r²SCAN left them after a search in PBEsol, and corrected for its size", "program": "VASP 6.6.1, with our DFT code for the band gap and the permittivities, and pydefect 0.10.1 for the correction", "known_error": "Hydrogen's levels were 0.09 eV from measured ones on average in eight semiconductors."}, "notes": ["Charges from +1 to −1 were calculated, in a supercell of 60 atoms whose images lie 12.1 Å apart. There, at one mean-value k-point, away from Γ, VASP relaxed ten defect structures with PBEsol, and then, with r²SCAN, the best at each charge that the defect held. A relaxation stops, often at its first step in the second functional, once it is predicted to gain under 4 meV more in the first or 8 meV in the second, and that gain is counted. One that runs out of steps may have up to 50 meV left. The size correction (after Kumagai and Oba) uses a static permittivity of 8.3 to 11.1 by axis.", "Only its likeliest places were calculated, so a lower one may have been missed. Only the nearest neighbours are listed, so longer bonds may be left out.", "The remaining notes are on the crystal's structure and ground state.", "The gap in r²SCAN is typically 20 to 30% too narrow, by our tests."], "caution": "Some of these results are doubtful; see the notes after them.", "structure": {"cell": {"a": 6.145, "b": 14.741, "c": 6.092}, "sites": [["K", "8j", 0.2265, 0.1741, 0], ["Li", "4a", 0, 0, 0.25], ["Al", "4b", 0.5, 0, 0.25], ["P", "8j", 0.2207, 0.4114, 0]], "relaxed_in": "r²SCAN", "starting_structure": "a calculated one from the Materials Project"}, "values": {"host_band_gap_eV": 2.64, "stable_charges": [1, -1], "transition_levels": [{"charges": "+1/-1", "above_valence_band_eV": 1.44, "below_conduction_band_eV": 1.2}]}, "ground_state": {"method": "r²SCAN", "program": "our DFT code", "energy_above_hull_meV_per_atom": 0, "magnetic_order": "none"}, "notes_on_the_results": {"notes": ["VASP then ran HSE06 on four of the defect's structures and on the perfect cell, with the atoms held. Those are the states that were stable in r²SCAN or might become so, and the hybrid hasn't tested any other charge. The valence-band top is the perfect cell's highest level, moved by r²SCAN's step from its k-point to the true top, and the gap of 2.6 eV is HSE06's by our DFT code.", "As the Fermi level rises through the gap, the defect's charge goes from +1 to −1. (+1/−1) lies 1.44 eV above the valence-band top and 1.20 eV below the conduction-band bottom. It takes more than one electron at once (negative U), and there the charge 0 lies 0.74 eV higher.", "Counting from the valence-band top, the study from r²SCAN's energies, in the same gap, has (+1/−1) at 1.43 eV.", "At a charge of +1, it has 1 P at 1.46 Å. At a charge of −1, it has 4 K at 2.32 to 2.39 Å.", "HSE06 often makes so wide a gap too narrow, by a few tenths of an eV or, in the widest, by over 2 eV, so levels may lie further from one edge or both than is given, and one just inside the true gap may be missed."]}, "run_times": {"this_property": ["Our DFT code, r²SCAN single point (12 atoms, 32 k-points): 4 s on 4 vCPUs (AMD EPYC).", "Our DFT code, HSE06 single point with band energies (12 atoms, 32 k-points, bands at 8 k-points): 2.7 min on 16 vCPUs (Intel Xeon).", "Our DFT code, r²SCAN single point with band energies (12 atoms, 64 k-points, bands at 4 k-points): 10 s on 4 vCPUs (Intel Xeon).", "Our DFT code, r²SCAN DFPT Γ-point phonons, permittivity and Born charges with their ground state (12 atoms, 64 k-points, further k-points of its own for the field's response): 33 s on 4 vCPUs (AMD EPYC).", "pydefect, finite-size charge corrections, 17 runs: 1 to 4 s each on 4 vCPUs (AMD EPYC), summing to 43 s.", "Its runs, timed or not, include those on the perfect crystal, and the semilocal search for the defect's structures."]}}